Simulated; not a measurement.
{"formula": "SrSc2Te4", "space_group": "Pnma", "property": "refractive index and optical absorption", "method": {"name": "r²SCAN+rVV10 by independent particles, moved to HSE06's gap, without excitons, local fields, phonons or spin–orbit coupling", "program": "dft", "known_error": "In our tests on 54 crystals with direct gaps over 1.2 eV, it missed the refractive index measured below the gap by 3% on average, while Abbe numbers were about a quarter too high, and absorption near the edge was often only half the measured."}, "notes": ["If p, d or f levels of Te form a band edge, spin–orbit coupling mixes them, which can brighten a weak or forbidden transition, though not one that parity forbids, and can shrink the spread between polarisations.", "The onsets share the error of HSE06's gap. In our tests on 150 semiconductors to which it gave 1 to 4 eV, HSE06 missed the measured gap by 0.3 eV on average, and was up to about 1 eV too narrow in ionic ones.", "The remaining notes are on the crystal's structure and ground state.", "Without spin–orbit coupling, a narrow gap in r²SCAN+rVV10 of a compound of Sb, Te, Hg or Tl can be too wide as well as too narrow.", "With spin–orbit coupling a gap in r²SCAN+rVV10 is usually too narrow, so it needn't be nearer the real one than the gap without."], "caution": "Some of these results are doubtful; see the notes after them.", "values": {"refractive_index_at_long_wavelengths": 3.03, "electronic_permittivity": 9.19, "refractive_index_at_589_nm": 3.85, "refractive_index_at_589_nm_by_polarisation": {"along a": 3.68, "along b": 3.95, "along c": 3.94}, "birefringence_at_long_wavelengths": 0.096, "birefringence_at_589_nm": 0.272, "abbe_number": null, "onset_of_direct_absorption_at_1_per_μm_eV": 1.61, "onset_above_band_gap_eV": 0.53, "onset_of_direct_absorption_at_10_per_μm_eV": 2.08, "direct_absorption_at_589_nm_per_μm": 11, "efficiency_of_an_ideal_solar_cell_0.5_μm_thick_by_direct_absorption_percent": 19.3}, "structure": {"cell": {"a": 13.203, "b": 4.229, "c": 15.368}, "sites": [["Sr", "4c", 0.238, 0.25, 0.1729], ["Sc", "4c", 0.0536, 0.25, 0.3883], ["Sc", "4c", 0.0845, 0.25, 0.9059], ["Te", "4c", 0.0933, 0.25, 0.5735], ["Te", "4c", 0.2981, 0.25, 0.8424], ["Te", "4c", 0.3757, 0.25, 0.5324], ["Te", "4c", 0.4682, 0.25, 0.2857]], "relaxed_in": "r²SCAN+rVV10", "starting_structure": "a calculated one from the Materials Project"}, "ground_state": {"method": "r²SCAN+rVV10", "program": "dft", "energy_above_hull_meV_per_atom": 0, "magnetic_order": "none"}, "notes_on_the_results": {"notes": ["Every transition is moved up by 0.39 eV, which makes the least direct gap 1.08 eV, as in HSE06. That is also its band gap.", "The transition across r²SCAN+rVV10's least direct gap, at Γ, is forbidden or nearly so: its Kane energy 2|p|²/m is under 0.01 eV. The first transition at that point whose mean Kane energy is 1 eV or more lies 0.86 eV higher.", "Direct absorption that is under 1 per μm, but can still matter in a thick piece, begins at the least direct gap of 1.08 eV.", "Some polarisation reaches 1 per μm at 1.51 eV, and at 1.66 eV all of them do, a spread of 0.15 eV. By axis, it is first reached at 1.56 eV along a, 1.66 eV along b and 1.51 eV along c.", "Up to 8 eV, the mean ε₂, smoothed, has a peak of 12 at 2.9 eV.", "Light of 589 nm lies above the direct gap, so the index there is the real part of a complex one, which we haven't tested and which can change fast with the wavelength. The mean index rises by 0.0445 from 656 to 486 nm, for an Abbe number of 64.3, which doesn't count, since the crystal absorbs at or near those wavelengths.", "Sunlight (AM1.5G) offers 44.7 mA/cm² above the band gap of 1.08 eV, of which a film 500 nm thick on a mirror, with no reflection at its front, absorbs 27.3. With only the radiative loss of a perfect absorber with that gap, a film's efficiency would be 19.3%.", "Spin–orbit coupling, which is left out, narrows the least direct gap by 0.24 eV, and may move the onsets by as much.", "The remaining notes are on the crystal's structure and ground state.", "The ground state's band edges weren't searched for again with spin–orbit coupling, so its gap with that may be too wide."]}, "run_times": {"this_property": ["HSE06 single point with band energies (28 atoms, 10 k-points, bands at 7 k-points): 54 s on 32 vCPUs (AMD EPYC).", "r²SCAN+rVV10 single point with independent-particle optics, 2 runs (28 atoms, 60 k-points): 57 s (1 k-point for the optics, 105 empty bands) and 26 min (209 empty bands) on 16 vCPUs (AMD EPYC).", "Together these used 7.6 vCPU-hours."]}}